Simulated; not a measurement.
{"formula": "Ca2MgZn6", "space_group": "P-3m1", "property": "optical response and colour of a metal", "method": {"name": "r²SCAN", "program": "dft", "known_error": "In our tests on 21 metals, its reflectance near 633 nm missed the measured one by 4 percentage points in the median, but by 19 to 28 in copper, TiN and AuAl₂, and in an earlier test by 38 in VN."}, "notes": ["The spectrum is that of independent particles, without local fields or spin–orbit coupling. The free electrons' damping isn't calculated, but taken as 0.1 eV. The transitions between bands are smeared by 0.1 eV, and their lifetimes, which would smooth peaks and dips, are left out.", "A reflectance is a flat surface's at normal incidence, and the colour is that of its mirror reflection in daylight. They and ε are means over polarisations. The film is free-standing and has that mean ε, and the sunlight is AM1.5G. The sphere is far smaller than the wavelength, and a value for a range is a mean over photon energy.", "The lowest plasmon is taken as the first energy at which ε₁ rises through zero with an ε₂ under 2, or under 5 if that zero is sharp. The strongest peak of energy loss can lie far higher. Over 8 eV ε₁ often grazes zero, so the plasmon can be many eV wide, and another zero could have counted. Its energy hasn't been tested against measurement."], "values": {"unscreened_plasma_energy_of_free_electrons_eV": 5.61, "least_unscreened_plasma_energy_over_polarisations_eV": 5.05, "polarisation_of_plasmon_and_onset": "across c", "lowest_plasmon_eV": 11.18, "interband_onset_eV": null, "reflectance_percent": {"450 nm": 72, "550 nm": 81, "633 nm": 83, "650 nm": 83}, "permittivity_at_633_nm": {"ε1": -21, "ε2": 11}, "interband_ε2": {"0.5 eV": 146, "0.75 eV": 99, "1 eV": 57, "1.25 eV": 34, "1.5 eV": 20, "2 eV": 9.6, "3 eV": 5.5, "5 eV": 3.3}, "plasmonic_quality_−ε1/ε2_at_633_nm": 2.0, "colour_CIELAB": {"L*": 92, "a*": -1, "b*": 7, "C*": 7}, "sunlight_absorbed_by_an_opaque_piece_percent": 19, "daylight_through_a_10_nm_film_percent": 33, "width_of_hyperbolic_range_eV": 0.0, "absorption_of_a_small_sphere_in_water_um2_per_um3": {"400 to 700 nm": 18, "700 to 1350 nm": 1.9}, "mean_interband_ε2_from_800_to_2500_nm": 66}, "structure": {"cell": {"a": 5.807, "c": 6.028}, "sites": [["Ca", "2d", "1/3", "2/3", 0.145], ["Mg", "1a", 0, 0, 0], ["Zn", "6i", 0.1815, 0.8185, 0.6496]], "relaxed_in": "r²SCAN", "starting_structure": "a calculated one from the Alexandria database"}, "ground_state": {"method": "r²SCAN", "program": "dft", "energy_above_hull_meV_per_atom": 79, "magnetic_order": "none"}, "notes_on_the_results": {"notes": ["The free electrons' plasma energy is 5.61 eV (5.9 across c and 5.1 along c). The plasmon is given for light polarised across c, where the crystal conducts best. With the transitions between bands, the lowest plasmon lies at 11.18 eV, where that polarisation's ε₁ rises through zero and ε₂, with the free electrons' part, is 0.52.", "For light polarised across c, the ε₂ of the transitions between bands is already over 1 at 0.3 eV, the lowest energy that is looked at, so no onset is given. A clear window, in which it stays under 1 just above the plasmon, is looked for only where the plasmon lies under 5 eV.", "At 633 nm, depending on the polarisation, it reflects 86% across c and 78% along c, a contrast of 7 points by the unrounded values.", "The absorption of a small sphere of it in water has no strong, clear peak between 0.5 and 5 eV, but rises to 156 μm² per μm³ by 5 eV. The sphere's plasmon needs ε₁ near −3.5 and a small ε₂."]}, "run_times": {"this_property": ["r²SCAN single point with independent-particle optics (9 atoms, 448 k-points, 115 bands, k·p interpolation between the k-points): 68 s on 4 vCPUs (AMD EPYC)."]}}